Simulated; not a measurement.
{"formula": "Tl2CeNpSe4", "space_group": "P2/m", "property": "relaxed structure and formation energy", "method": {"name": "r²SCAN+rVV10", "program": "dft", "known_error": "On compounds of Pa to Cm in our tests, with or without rVV10, it missed over 50 measured formation enthalpies by 0.07 to 0.08 eV per atom and 147 volumes by 2.2% on average."}, "notes": ["A learned potential took the relaxation's first steps, and DFT finished it. No distortion of lower symmetry was looked for, except any that an order of spins or orbitals brings, so the crystal may be unstable against one.", "The hull is built from a list of measured and predicted phases of these elements, in the same method. Most of those were relaxed by a learned potential and then loosely by DFT, which in a few left the potential's cell as it was.", "In our tests the cohesive energies of Th to Cm missed by up to 1 eV per atom.", "Without spin–orbit coupling, which lowers free atoms of Tl, Pb, Bi and Po, the cohesive energy is too high.", "A label such as Tl1 counts that element's sites, in the structure's order.", "The formation energy is relative to hcp Tl, fcc Ce, α-Np and trigonal Se.", "Our list of phases has no other structure of this formula, so none was compared.", "r²SCAN leaves the 4f electron of trivalent Ce at the Fermi level, which can make an insulator a metal. A partly filled 4f shell has several states in r²SCAN, and a calculation can end in one that is up to 0.1 eV per atom above the lowest.", "A partly filled 5f shell has several states in r²SCAN, and a calculation can end in one that is up to 0.1 eV per atom above the lowest, with another gap and another ranking of the magnetic orders.", "The moments on neptunium are the spins alone, without the orbital moment, which opposes the spin and is usually as large or larger. The real moments on neptunium, and their order, may be quite different, or they may vanish.", "Neptunium has no stable isotope, so this crystal is radioactive.", "r²SCAN+rVV10 can choose the wrong magnetic order, or give one to a crystal that really has none.", "The moment on Ce is the spin alone, without the orbital moment, which opposes the spin and is usually larger."], "values": {"formation_energy_eV_per_atom": -1.473, "energy_above_hull_meV_per_atom": 0, "cohesive_energy_eV_per_atom": 4.57, "band_gap_eV": 0.89, "gap_is_direct": true, "least_direct_gap_eV": 0.89, "density_g_per_cm3": 7.49, "volume_Å3_per_atom": 30.54, "magnetic_order": "ferrimagnetic", "kind_of_order_is_decided_in_this_method": true, "net_moment_μB_per_formula_unit": 1.0, "dimensions_of_bonding": 3, "is_polar": false, "nearest_neighbours_Å": {"Np–Se": 2.94, "Ce–Se": 2.97, "Tl–Se": 3.3}, "neighbours": {"Tl1": "6 Se at 3.33 Å [TlSe₆ octahedron, angles 80 to 100°]", "Tl2": "6 Se at 3.30 Å [TlSe₆ octahedron, angles 80 to 100°]", "Ce": "6 Se (4 at 2.97 and 2 at 2.98 Å) [CeSe₆ octahedron, angles 86 to 94°]", "Np": "6 Se (2 at 2.94 and 4 at 2.95 Å) [NpSe₆ octahedron, angles 86 to 94°]", "Se1": "1 Np at 2.94 Å, 2 Ce at 2.97 Å and 3 Tl (2 at 3.30 and 1 at 3.33 Å)", "Se2": "2 Np at 2.95 Å, 1 Ce at 2.98 Å and 3 Tl (1 at 3.30 and 2 at 3.33 Å)"}, "lowest_mixture_of_other_formulas": [{"formula": "TlCeSe2", "space_group": "R-3m", "share_of_atoms": 0.5, "formation_energy_eV_per_atom": -1.577, "structure_is_by_analogy": true}, {"formula": "TlNpSe2", "space_group": "R-3m", "share_of_atoms": 0.5, "formation_energy_eV_per_atom": -1.367, "structure_is_from": "OQMD"}], "energy_above_that_mixture_meV_per_atom": -1}, "structure": {"cell": {"a": 7.453, "b": 4.301, "c": 8.015, "beta": 108.03}, "sites": [["Tl", "1a", 0, 0, 0], ["Tl", "1e", 0.5, 0.5, 0], ["Ce", "1f", 0, 0.5, 0.5], ["Np", "1g", 0.5, 0, 0.5], ["Se", "2m", 0.2406, 0, 0.7122], ["Se", "2n", 0.2662, 0.5, 0.2895]], "relaxed_in": "r²SCAN+rVV10", "before_relaxation": {"source": "a calculated one from the Alexandria database", "space_group": "P2/m", "cell": {"a": 7.416, "b": 4.283, "c": 8.137, "beta": 107.73}, "sites": [["Tl", "1a", 0, 0, 0], ["Tl", "1e", 0.5, 0.5, 0], ["Ce", "1f", 0, 0.5, 0.5], ["Np", "1g", 0.5, 0, 0.5], ["Se", "2m", 0.2394, 0, 0.7075], ["Se", "2n", 0.2697, 0.5, 0.2958]]}}, "notes_on_the_results": {"notes": ["Through its 6 Se, Tl1 shares edges with 6 Tl, 4 Ce and 2 Np, and corners with 6 Np. Through its 6 Se, Tl2 shares edges with 6 Tl, 2 Ce and 4 Np, and corners with 6 Ce. Through its 6 Se, Ce shares edges with 6 Tl, 2 Ce and 4 Np, and corners with 6 Tl. Through its 6 Se, Np shares edges with 6 Tl, 4 Ce and 2 Np, and corners with 6 Tl.", "Both edges of the gap belong to the majority spin. Its gap is called direct or indirect in the zone of the magnetic cell, which is twice as large as the crystal's primitive cell and folds its bands. r²SCAN puts the filled 5f levels of neptunium too high and the empty ones too low, so the real gap may be much wider than r²SCAN's. The calculation leaves out spin–orbit coupling, which may narrow or close its gap. In our tests on 202 insulators with thallium, it took 0.15 eV off the gap in the median, and up to 1.0.", "Its bands and formation energy have no values with spin–orbit coupling, since the further runs for that didn't find the crystal's magnetic state again. In r²SCAN+rVV10 their gaps are 0.69 eV with it and 0.81 eV without it, on their own k-mesh."]}, "run_times": {"relaxation_and_ground_state": ["The learned potential PET-OMat, first guess at the structure, which DFT may not use (8 atoms): 9 s on 4 vCPUs (AMD EPYC).", "r²SCAN+rVV10 single point, 5 runs (8 atoms, spin-polarised): from 2.5 min (36 k-points) to 7.7 min (80 k-points, light settings) on 4 vCPUs (Intel Xeon), summing to 22 min.", "r²SCAN+rVV10 single point, 11 runs (spin-polarised): from 48 s (8 atoms, 96 k-points, light settings) to 4.2 min (8 atoms, 192 k-points) on 16 vCPUs, summing to 29 min.", "r²SCAN+rVV10 relaxation, 3 runs (spin-polarised): from 1.8 min (8 atoms, 168 k-points, 5 steps) to 9.8 min (8 atoms, 80 k-points, 6 steps) on 16 vCPUs, summing to 18 min.", "r²SCAN+rVV10 relaxation (16 atoms, 84 k-points, spin-polarised, 5 steps): 25 min on 32 vCPUs (Intel Xeon).", "r²SCAN+rVV10 relaxation, with its SCF unconverged (16 atoms, 84 k-points, spin-polarised): 18 min on 16 vCPUs (Intel Xeon).", "r²SCAN+rVV10 single point with band energies, 3 runs (16 atoms, spin-polarised): from 15 min (84 k-points, bands at 43 k-points) to 37 min (84 k-points, bands at 110 k-points) on 16 vCPUs, summing to 74 min.", "r²SCAN+rVV10+SOC single point with band energies, 2 runs (16 atoms, 30 k-points): 36 min (bands at 18 k-points) and 96 min (with a search for the band edges over many further k-points) on 16 vCPUs (Intel Xeon).", "Together these used 87 vCPU-hours."]}}